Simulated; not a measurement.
{"formula": "LaY4Mg", "space_group": "P4/mmm", "property": "magnetic moments under pressure", "method": {"name": "r²SCAN, from cells of slightly less and more volume with the shape and atoms relaxed, at 0 K", "program": "dft", "known_error": "In our tests of r²SCAN on three strongly magnetic metals, the net moment's fall with pressure was within 12% of the measured one in two of them, but three times too small in YFe₂, and in 29 crystals whose d ln m/d ln V was 1 or more, another meta-GGA found no magnetic order in half, and typically differed by a factor of two in the rest."}, "notes": ["The remaining notes are on the crystal's structure and ground state.", "r²SCAN can give a metal moments that are too large, or that the real one lacks, and can choose the wrong order."], "structure": {"cell": {"a": 3.77, "c": 13.674}, "sites": [["La", "1a", 0, 0, 0], ["Y", "2g", 0, 0, 0.3558], ["Y", "2h", 0.5, 0.5, 0.1816], ["Mg", "1d", 0.5, 0.5, 0.5]], "relaxed_in": "r²SCAN", "starting_structure": "a calculated one from the Alexandria database"}, "values": {"log_moment_slope_with_log_volume": 0.63, "hydrostatic_bulk_modulus_GPa": 38.0}, "ground_state": {"method": "r²SCAN", "program": "dft", "energy_above_hull_meV_per_atom": 24, "magnetic_order": "antiferromagnetic"}, "notes_on_the_results": {"notes": ["With 2% less and more volume (steps of 0.02 in ln V), and the shape and atoms relaxed, in the same magnetic order, the pressure changes by +0.78 and −0.74 GPa, which is a bulk modulus of 38.0 GPa. Each 1% of volume changes a by 0.33% and c by 0.34%.", "The integral of the spin density's size, which is 0.60 μB per atom, changes by −1.30% when squeezed and by +1.20% when stretched, so d ln m/d ln V is 0.63."]}, "run_times": {"this_property": ["r²SCAN relaxation in a fixed cell, 5 runs (6 atoms, 484 k-points, spin-polarised): from 21 s (1 step) to 42 s (3 steps) on 16 vCPUs (AMD EPYC), summing to 2.7 min."]}}